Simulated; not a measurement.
{"formula": "Sm3NiGaS7", "space_group": "P6_3", "property": "magnetic ordering temperature, exchange couplings and magnons", "method": {"name": "r²SCAN linear response, with a classical Monte Carlo", "program": "Our DFT code and UppASD 6.0.2"}, "notes": ["These values belong to the calculated collinear order, which may well not be the real one, and another order would have others.", "The spins are turned slightly, with all the electrons free to relax, and the energy is mapped on E = −Σ J e·e over pairs of unit vectors, so a positive J favours parallel spins.", "The model leaves out anisotropy, which can hold a collinear order against a small gain.", "The Curie–Weiss temperature is much rougher than an ordering temperature, and can have the wrong sign where couplings compete.", "A coupling's neighbours are the number of such pairs that an atom of its first site has, on average.", "With the same couplings, quantum spins S would have mean-field and Curie–Weiss temperatures (S + 1)/S times as large as these classical ones.", "The remaining notes are on the crystal's structure and ground state.", "Sm is calculated as trivalent, with its 4f electrons held in the core, so their moment and levels are left out. Its PAW file is pslibrary's, regenerated with an added f projector that was set by agreement with VASP.", "Sm's empty 4f level may really lie below the conduction band, and narrow the gap.", "r²SCAN can choose the wrong magnetic order, or give one to a crystal that really has none."], "caution": "Some of these results are doubtful; see the notes after them.", "values": {"neel_temperature_without_4f_moments_K": null, "mean_field_temperature_without_4f_moments_K": null, "curie_weiss_temperature_without_4f_moments_K": -98, "model_keeps_the_order": false, "magnon_bandwidth_meV": null, "mean_spins_with_what_they_induce_μB": {"Ni": 1.94}, "chief_couplings": [{"pair": "Ni–Ni", "distance_Å": 3.09, "neighbours": 2, "spins": "opposed", "J_meV": -12.6}, {"pair": "Ni–Ni", "distance_Å": 6.19, "neighbours": 2, "spins": "parallel", "J_meV": 0.25}, {"pair": "Ni–Ni", "distance_Å": 9.75, "neighbours": 6, "spins": "parallel", "J_meV": -0.08}]}, "structure": {"cell": {"a": 9.746, "c": 6.188}, "sites": [["Sm", "6c", 0.1566, 0.376, 0], ["Ni", "2a", 0, 0, 0.1732], ["Ga", "2b", "1/3", "2/3", 0.5755], ["S", "2b", "1/3", "2/3", 0.2132], ["S", "6c", 0.0896, 0.5671, 0.7262], ["S", "6c", 0.0984, 0.2288, 0.4121]], "relaxed_in": "r²SCAN", "starting_structure": "a calculated one from the Materials Project"}, "ground_state": {"method": "r²SCAN", "program": "our DFT code", "energy_above_hull_meV_per_atom": 0, "magnetic_order_without_4f_moments": "antiferromagnetic"}, "notes_on_the_results": {"notes": ["In this calculation it is an insulator. The 4f spins of Sm are left out, since those electrons are held in the core. So these results are for the other spins alone. In the real crystal the 4f spins couple to those, which can change the order, its temperature and its magnons, most where the other spins' own couplings are weak.", "All of one atom's couplings add up to: Ni +25.5 meV. In such a sum each counts as positive where it favours this order. The model fades them out between 7 and 14 Å, and each sum is of the faded ones, though the chief couplings are given whole. In the model, parallel spins lie 25 meV per spin above this order, with the structure held.", "Cooled in UppASD, the model ends in a spiral or canted state, 0.27 meV per spin below this order. That gain is 2.1% of the cooled state's energy. In that state the Ni–Ni pairs at 9.75 Å that are parallel in this order have a mean cosine of −0.50, and the Ni–Ni pairs at 11.54 Å that are parallel in this order have a mean cosine of −0.50.", "In a classical Monte Carlo (UppASD) the cooled state orders at 11 K, against 101 K in mean field. Since that state isn't the collinear order that was calculated, neither of its temperatures is given as a value. Its couplings of over a twentieth of the strongest join the spins only into chains. The Monte Carlo's figure then rests on what little holds the order together, and on the shape of the sample that was simulated, so it isn't given as a value. Whether and where the real crystal orders would also depend on quantum fluctuations and on the anisotropy, which is left out.", "The response is on a k-mesh of 45 points, with a smearing of 0.05 eV.", "For Cr, Mn, Fe and Ni, r²SCAN's couplings are usually too strong (judging by Alaei et al., arXiv:2504.15764). Classical spins order too low, which partly hides that in the temperature.", "The remaining notes are on the crystal's structure and ground state.", "Without a U, the gap in r²SCAN of a compound with moments on an open d shell can be several times too narrow."]}, "run_times": {"this_property": ["Our DFT code, r²SCAN single point (24 atoms, 45 k-points, spin-polarised, light settings): 21 s on 16 vCPUs (AMD EPYC).", "Our DFT code, r²SCAN single point with exchange couplings (24 atoms, 45 k-points, spin-polarised): 3.4 min on 16 vCPUs (Intel Xeon).", "UppASD, classical Heisenberg Monte Carlo temperature scan with the model's ground state (2 spins and 50 couplings per cell, supercells of some thousands of spins): 2.2 min on 2 vCPUs (AMD EPYC).", "Together these used 64 vCPU-minutes."]}}